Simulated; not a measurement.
{"formula": "RuS2", "space_group": "Pa-3", "property": "Seebeck coefficient against doping and temperature", "of": {"carriers": "electrons"}, "method": {"name": "Boltzmann equation at a constant relaxation time, on HSE06's bands with spin–orbit coupling, as our own script fitted them to its levels and r²SCAN's", "program": "Our DFT code and BoltzTraP2 26.3.1", "known_error": "In our tests on 16 doped crystals with gaps under 1 eV in r²SCAN, it missed 66 measured coefficients by 20 μV/K in the median, and nine in ten by under 70."}, "notes": ["BoltzTraP2 interpolated the bands from 184 k-points that symmetry leaves distinct, and misses further points near the edges by about 3 meV.", "Each mass is that of one parabolic band with as many electrons and the same conductivity or Seebeck coefficient.", "While one sign of carrier conducts, the coefficient depends on how the relaxation time changes with energy, and not on its length. The second set of values has scattering in proportion to the density of states, which in doped crystals missed measurements by more, nearly always falling short, and sometimes had the wrong sign.", "The highest power factor is sought among the dopings of 10¹⁷ to 10²¹ per cm³ that give the coefficient the carriers' own sign, and leave the Fermi level within 0.5 eV of the gap.", "Doping only moves the Fermi level in the static crystal's bands, which is crude at 10²¹ per cm³. Phonon drag and polarons are left out, and whether the crystal can be so doped or so heated isn't calculated."], "caution": "Some of these results are doubtful; see the notes after them.", "structure": {"cell": {"a": 5.632}, "sites": [["Ru", "4a", 0, 0, 0], ["S", "8c", 0.3879, 0.3879, 0.3879]], "relaxed_in": "r²SCAN", "starting_structure": "a measured one from the Crystallography Open Database"}, "values": {"net_doping_per_cm3": [1e+18, 1e+19, 1e+20, 1e+21], "seebeck_coefficient_microvolt_per_K": {"300 K": [-370, -183, -54, null], "600 K": [-460, -266, -102, null], "900 K": [-514, -318, -141, null]}, "seebeck_coefficient_with_scattering_by_density_of_states_microvolt_per_K": {"300 K": [-320, -141, -31, null], "600 K": [-410, -218, -65, null], "900 K": [-461, -266, -95, null]}, "conductivity_over_relaxation_time_1e18_per_ohm_m_s": {"300 K": [0.072, 0.71, 6.6, null], "600 K": [0.069, 0.69, 6.4, null], "900 K": [0.066, 0.66, 6.2, null]}, "fermi_level_above_the_conduction_band_bottom_eV": {"300 K": [-0.04, 0.03, 0.19, null], "600 K": [-0.15, -0.02, 0.18, null], "900 K": [-0.27, -0.08, 0.16, null]}, "conductivity_mass_in_electron_masses": {"300 K": [0.39, 0.4, 0.43, null], "600 K": [0.41, 0.41, 0.44, null], "900 K": [0.42, 0.43, 0.45, null]}, "seebeck_mass_in_electron_masses": {"300 K": [0.38, 0.38, 0.39, null], "600 K": [0.39, 0.39, 0.4, null], "900 K": [0.39, 0.39, 0.4, null]}, "highest_power_factor_over_relaxation_time_1e10_W_per_m_K2_s": {"300 K": 2.5, "600 K": 6.9, "900 K": 12}, "doping_at_that_power_factor_per_cm3": {"300 K": 2e+19, "600 K": 6e+19, "900 K": 1e+20}, "seebeck_coefficient_at_that_power_factor_microvolt_per_K": {"300 K": -134, "600 K": -134, "900 K": -138}, "gap_of_these_bands_eV": 1.72}, "ground_state": {"method": "r²SCAN", "program": "our DFT code", "energy_above_hull_meV_per_atom": 0, "magnetic_order": "none"}, "notes_on_the_results": {"notes": ["The bands are r²SCAN's, corrected by a fit to HSE06's own levels at 46 k-points. Near the edges the fit misses a point that is left out of it by about 9 meV, on average.", "The bands have a gap of 1.72 eV, against a gap of 0.86 eV in r²SCAN with spin–orbit coupling.", "Within 0.3 eV of their bottom, the conduction bands have minima at Γ (one valley).", "A null Seebeck coefficient at one doping is where the Fermi level would lie over 0.5 eV beyond the gap, which wasn't calculated.", "The remaining notes are on the crystal's structure and ground state.", "An estimate puts this formula's other structure higher. It rests on a stored DFT result in ABINIT's r²SCAN, shifted by a fit to the scale of our DFT code's r²SCAN. Only the shift depends on a structure that a learned potential relaxed.", "At its size, the gap in r²SCAN is typically 20 to 40% too narrow, by our tests, and can be under half the real one."]}, "run_times": {"this_property": ["Our DFT code, r²SCAN+SOC single point with band energies, 6 runs (12 atoms, 5×5×5 k-mesh): from 7 s (bands at 4 k-points) to 25 s (bands at 114 k-points) on 16 vCPUs (AMD EPYC), summing to 72 s.", "Gaussian-process model of a hybrid's correction to the bands, 4 runs: 1 to 2 s each on 4 vCPUs (Intel Xeon), summing to 7 s.", "Our DFT code, HSE06+SOC single point with band energies, 3 runs (12 atoms, 3×3×3 k-mesh, light settings): from 54 s (bands at 12 k-points) to 65 s (bands at 18 k-points) on 16 vCPUs (AMD EPYC), summing to 3.0 min.", "BoltzTraP2, band interpolation and Boltzmann transport (12 atoms, 13 bands, 184 irreducible k-points): 6 s on 4 vCPUs (Intel Xeon).", "BoltzTraP2, band interpolation and search for valleys (12 atoms, 13 bands, 184 irreducible k-points): 2 s on 4 vCPUs (Intel Xeon).", "Together these used 67 vCPU-minutes."]}}